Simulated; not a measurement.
{"formula": "Sc2Au4ZnSn", "space_group": "R-3m", "property": "Mössbauer parameters", "of": {"nucleus": "197Au"}, "method": {"name": "r²SCAN", "program": "dft", "known_error": "Those of linear gold(I) were 11 to 38% too small, and those of square-planar gold(III) up to 1.9 mm/s off, most of all where the measured one is near zero."}, "notes": ["Spin–orbit coupling is left out, which can move the gradients at and beside Au and Sn. In our tests it moved some heavy elements' by next to nothing, and Bi's in Bi₂Se₃ by over half.", "The line was fitted to shifts from −1.47 to +2.45 mm/s, so one outside that range may be further off."], "structure": {"cell": {"a": 4.693, "c": 23.228}, "sites": [["Sc", "6c", 0, 0, 0.2483], ["Au", "6c", 0, 0, 0.1164], ["Au", "6c", 0, 0, 0.3675], ["Zn", "3a", 0, 0, 0], ["Sn", "3b", 0, 0, 0.5]], "relaxed_in": "r²SCAN", "starting_structure": "a calculated one from the Alexandria database"}, "values": {"sites": {"Au1": {"isomer_shift_mm_per_s": null, "quadrupole_splitting_mm_per_s": -0.45, "Vzz_1e21_V_per_m2": -4.26, "asymmetry": 0, "Vzz_axis": "along c (towards a neighbouring Zn)"}, "Au2": {"isomer_shift_mm_per_s": null, "quadrupole_splitting_mm_per_s": 0.91, "Vzz_1e21_V_per_m2": 8.58, "asymmetry": 0, "Vzz_axis": "along c (along its bonds to Sc and Sn)"}}}, "ground_state": {"method": "r²SCAN", "program": "dft", "energy_above_hull_meV_per_atom": 81, "magnetic_order": "none"}, "notes_on_the_results": {"notes": ["The parameters are for atoms at rest. Velocities are for the γ ray of 77.3 keV. The splitting has the sign of eQVzz, for the ground level's tabulated quadrupole moment Q of +547 mb (Stone, IAEA, INDC(NDS)-0833, 2021). A site's number counts its element's sites in the structure's order.", "At Au1 the isomer shift comes out as +5.04 mm/s.", "At Au2 the isomer shift comes out as +3.82 mm/s.", "By Löwdin's projections in the DFT code, Au1's d orbitals hold 9.64 electrons, and dxy + dx²−y² − (dxz + dyz)/2 − dz² is −0.04, with z along the axis of Vzz; Au2's d orbitals hold 9.69 electrons, and dxy + dx²−y² − (dxz + dyz)/2 − dz² is +0.03, with z along the axis of Vzz. These counts move charge from anions to cations, so they compare only between sites with like neighbours, and to about 0.03 electron. A positive imbalance makes Vzz more positive, but uneven p orbitals, which aren't counted, often outweigh it.", "The isomer shift is against a source in Pt, from the density at the nucleus by a straight line that is fitted to the measured shifts of 12 sites. It misses those by nearly a fifth of their range, so the shift isn't given as a value."]}, "run_times": {"this_property": ["r²SCAN single point with electric field gradients (8 atoms, 2,916 k-points): 64 s on 4 vCPUs (Intel Xeon).", "r²SCAN single point with electric field gradients on a coarser k-mesh as a check (8 atoms, 1,372 k-points): 1.9 min on 4 vCPUs (Intel Xeon).", "r²SCAN single point (8 atoms, 784 k-points): 24 s on 4 vCPUs (AMD EPYC).", "Together these used 13 vCPU-minutes."]}}